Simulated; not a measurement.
{"formula": "PuS2I2", "space_group": "C2/m", "property": "relaxed structure and formation energy", "method": {"name": "r²SCAN+rVV10", "program": "dft", "known_error": "On compounds of Pa to Cm in our tests, with or without rVV10, it missed over 50 measured formation enthalpies by 0.07 to 0.08 eV per atom and 147 volumes by 2.2% on average. Its competing phases and elements may have used any of our builds."}, "notes": ["A learned potential took the relaxation's first steps, and DFT finished it. No distortion of lower symmetry was looked for, except any that an order of spins or orbitals brings, so the crystal may be unstable against one.", "The values with spin–orbit coupling rest on a further run, with no atom moved and the spins started along c. All the others leave it out. With Pa to Cm we haven't tested the coupling's effect on the formation energy against measurement, and it can differ much between functionals and between programs.", "In our tests the cohesive energies of Th to Cm missed by up to 1 eV per atom.", "The density takes Pu's mass number as 244.", "A label such as S1 counts that element's sites, in the structure's order.", "Our list of phases has no other structure of this formula, so none was compared.", "A partly filled 5f shell has several states in r²SCAN, and a calculation can end in one that is up to 0.1 eV per atom above the lowest, with another gap and another ranking of the magnetic orders.", "The moments on plutonium are the spins alone, without the orbital moment, which opposes the spin and is usually as large or larger. The real moments on plutonium, and their order, may be quite different, or they may vanish. With five 5f electrons plutonium's real moment is about 1 μB at most, and with six it is zero, so a larger spin here doesn't mean a larger real moment.", "Plutonium has no stable isotope, so this crystal is radioactive.", "Its gap is called direct or indirect in the zone of the magnetic cell, which is twice as large as the crystal's primitive cell and folds its bands. r²SCAN puts the filled 5f levels of plutonium too high and the empty ones too low, so the real gap may be much wider than r²SCAN's, as it was by 1.5 to 2 eV in our tests of three dioxides.", "r²SCAN+rVV10 can choose the wrong magnetic order, or give one to a crystal that really has none."], "caution": "Some of these results are doubtful; see the notes after them.", "structure": {"cell": {"a": 7.628, "b": 12.81, "c": 7.48, "beta": 110.29}, "sites": [["Pu", "4g", 0, 0.1444, 0], ["S", "4i", 0.1087, 0, 0.2897], ["S", "4i", 0.2837, 0, 0.1358], ["I", "8j", 0.2472, 0.1842, 0.7482]], "relaxed_in": "r²SCAN+rVV10", "before_relaxation": {"source": "a calculated one from the Alexandria database", "space_group": "C2/m", "cell": {"a": 7.816, "b": 12.785, "c": 8.225, "beta": 109.91}, "sites": [["Pu", "4g", 0, 0.1473, 0], ["S", "4i", 0.1094, 0, 0.263], ["S", "4i", 0.272, 0, 0.115], ["I", "8j", 0.2334, 0.1896, 0.7637]]}}, "values": {"formation_energy_eV_per_atom": -1.132, "energy_above_hull_meV_per_atom": 1, "cohesive_energy_eV_per_atom": 3.68, "band_gap_eV": 0.69, "gap_is_direct": true, "least_direct_gap_eV": 0.69, "density_g_per_cm3": 5.45, "volume_Å3_per_atom": 34.28, "magnetic_order": "antiferromagnetic", "kind_of_order_is_decided_in_this_method": false, "net_moment_μB_per_formula_unit": 0.0, "formation_energy_with_spin_orbit_eV_per_atom": -1.133, "band_gap_with_spin_orbit_eV": 0.59, "dimensions_of_bonding": 2, "is_polar": false, "nearest_neighbours_Å": {"S–S": 2.04, "Pu–S": 2.75, "Pu–I": 3.09}, "neighbours": {"Pu": "4 S (2 at 2.75 and 2 at 2.76 Å) and 4 I (2 at 3.09 and 2 at 3.13 Å)", "S1": "1 S at 2.04 Å and 2 Pu at 2.75 Å", "S2": "1 S at 2.04 Å and 2 Pu at 2.76 Å", "I": "2 Pu at 3.09 and 3.13 Å (97° apart)"}, "shortest_distances_of_other_pairs_Å": {"Pu–Pu": 3.7}, "lowest_mixture_of_other_formulas": [{"formula": "PuI3", "space_group": "Cmcm", "share_of_atoms": 0.533, "formation_energy_eV_per_atom": -1.423, "structure_is_from": "the Materials Project"}, {"formula": "Pu2S5", "space_group": "P4_2/nmc", "share_of_atoms": 0.233, "formation_energy_eV_per_atom": -1.601, "structure_is_by_analogy": true}, {"formula": "S", "share_of_atoms": 0.233}], "energy_above_that_mixture_meV_per_atom": 1}, "notes_on_the_results": {"notes": ["The hull is built from a list of measured and predicted phases of these elements, in the same method. Most of those were relaxed by a learned potential and then loosely by DFT, which in a few left the potential's cell as it was. Where a further search of such a phase's structure and magnetic order ended lower and lowers the hull, that result counts.", "Through its 4 S and 4 I, Pu shares a face with 1 Pu, and edges with 2 Pu.", "The strongest bonds, judged by their lengths, form layers, and the shortest contact between those is S–I at 3.99 Å.", "The formation energy is relative to distorted δ-Pu (not its usual form, antiferromagnetic in r²SCAN+rVV10, unlike the real metal), orthorhombic S₈ and solid I₂.", "The magnetic order is undecided, since the lowest states are too close to rank with confidence.", "The gap depends on the order: in r²SCAN+rVV10 and on the same k-points, another state, with a net moment of 4.0 μB per formula unit, has a gap that is 0.06 eV narrower.", "Spin–orbit coupling changes the gap by at most a third, and on average narrows the direct gaps by under a third of the least one, so the bands are taken not to be inverted by it."]}, "run_times": {"relaxation_and_ground_state": ["The learned potential PET-OMat, first guess at the structure, which DFT may not use (10 atoms): 10 s on 4 vCPUs (AMD EPYC).", "r²SCAN+rVV10 single point (10 atoms, 3×3×3 k-mesh, spin-polarised): 72 s on 4 vCPUs (AMD EPYC).", "r²SCAN+rVV10 single point, 22 runs (spin-polarised): from 23 s (10 atoms, 4×4×4 k-mesh, light settings) to 3.8 min (20 atoms, 32 k-points, light settings) on 16 vCPUs, summing to 24 min.", "r²SCAN+rVV10 relaxation, 5 runs (spin-polarised): from 60 s (10 atoms, 63 k-points, 2 steps) to 5.3 min (10 atoms, 63 k-points, 15 steps) on 16 vCPUs (AMD EPYC), summing to 11 min.", "r²SCAN+rVV10 single point with band energies, 3 runs (20 atoms, spin-polarised): from 75 s (24 k-points, bands at 10 k-points) to 2.4 min (60 k-points, bands at 77 k-points) on 16 vCPUs, summing to 5.7 min.", "r²SCAN+rVV10+SOC single point with band energies, 2 runs (20 atoms, 24 k-points): 12 min (bands at 10 k-points) and 55 min (with a search for the band edges over many further k-points) on 16 vCPUs (AMD EPYC).", "Together these used 29 vCPU-hours."]}}